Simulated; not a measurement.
{"formula": "RbNiRu2O8", "space_group": "C2/m", "property": "band gap", "method": {"name": "HSE06, without phonons or spin–orbit coupling", "program": "dft", "known_error": "In our tests HSE06 left no gap in two magnets that are measured to have one of about 1 eV or more."}, "notes": ["The calculation keeps the crystal's symmetry, so it could miss a gap that needs orbitals or charges to order, or atoms to pair.", "Spin–orbit coupling, which is left out, can open a gap in a partly filled 4d or 5d shell.", "An atomic sphere holds only a third to three quarters of a 4d or 5d ion's spin.", "The remaining notes are on the crystal's structure and ground state.", "r²SCAN+U can choose the wrong magnetic order, or give one to a crystal that really has none."], "caution": "The crystal's structure or ground state is in some doubt; see the notes after the results.", "structure": {"cell": {"a": 8.3, "b": 5.732, "c": 8.131, "beta": 98.37}, "sites": [["Rb", "2a", 0, 0, 0], ["Ni", "2c", 0, 0, 0.5], ["Ru", "4i", 0.3912, 0, 0.6987], ["O", "4i", 0.2401, 0, 0.5238], ["O", "4i", 0.3217, 0, 0.8886], ["O", "8j", -0.0058, 0.2454, 0.3173]], "relaxed_in": "r²SCAN+U (U = 2.4 eV on Ni)", "starting_structure": "a calculated one from the Alexandria database"}, "values": {"band_gap_eV": 0.0, "sizes_of_the_largest_moments_within_atomic_spheres_μB": {"Ni": 1.63, "Ru": 0.6, "O": 0.16}}, "ground_state": {"method": "r²SCAN+U", "program": "dft", "energy_above_hull_meV_per_atom": 61, "band_gap_eV": 0.0, "magnetic_order": "antiferromagnetic", "kind_of_order_is_decided_in_this_method": false}, "notes_on_the_results": {"notes": ["The bands touch, cross or nearly do, so any gap is under 0.05 eV.", "The band edges aren't followed once the gap has closed, so how far the bands overlap or have crossed is unknown.", "The remaining notes are on the crystal's structure and ground state.", "The magnetic order is undecided, since the lowest states are too close to rank with confidence.", "The crystal comes out as a metal with its U, which suits insulators: a U favours moments, and an order of charges or orbitals that would open a gap can be missed.", "The ground state leaves out spin–orbit coupling, which is strong on Ru, and can change or remove the moments, and with them the order and any gap."]}, "run_times": {"this_property": ["HSE06 single point with band energies, 2 runs (24 atoms, 50 k-points, bands at 6 k-points, spin-polarised): 73 to 75 s each on 32 vCPUs (Intel Xeon).", "PBEsol+U single point, 4 runs (24 atoms, 9 k-points, spin-polarised): 7 to 16 s each on 4 vCPUs (Intel Xeon), summing to 45 s.", "PBEsol+U search for the lowest filling of the orbitals (24 atoms, 9 k-points, spin-polarised, light settings): 97 s on 4 vCPUs (Intel Xeon).", "Together these used 88 vCPU-minutes."]}}